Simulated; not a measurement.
{"formula": "LaCuTeS", "space_group": "R-3m", "property": "band gap", "method": {"name": "HSE06, without phonons or spin–orbit coupling, but for the values that name the coupling", "program": "dft", "known_error": "In our tests on 80 compounds of Cu or Ag, HSE06 missed the measured gap by 0.35 eV on average, and was usually too narrow."}, "notes": ["The change that spin–orbit coupling makes to the gap is from HSE06 made self-consistent with it.", "Coordinates of k are in the reciprocal axes of the conventional cell."], "values": {"band_gap_eV": 1.73, "gap_type": "indirect, but nearly direct", "valence_top_at": "Γ", "conduction_bottom_at": "zone-boundary point k = (0, 0, 1.5)", "least_direct_gap_eV": 1.74, "least_direct_gap_at": "zone-boundary point k = (0, 0, 1.5)", "band_gap_with_spin_orbit_eV": 1.54, "gap_type_with_spin_orbit": "direct, or nearly so", "least_direct_gap_with_spin_orbit_eV": 1.54}, "structure": {"cell": {"a": 4.542, "c": 34.372}, "sites": [["La", "6c", 0, 0, 0.1103], ["Cu", "6c", 0, 0, 0.302], ["Te", "6c", 0, 0, 0.3807], ["S", "6c", 0, 0, 0.1968]], "relaxed_in": "r²SCAN+rVV10", "starting_structure": "a calculated one from the Alexandria database"}, "ground_state": {"method": "r²SCAN+rVV10", "program": "dft", "energy_above_hull_meV_per_atom": 112, "band_gap_eV": 0.96, "band_gap_with_spin_orbit_eV": 0.84, "magnetic_order": "none"}, "notes_on_the_results": {"notes": ["At their nearest, the two edges' k-points lie 0.27 Å⁻¹ apart.", "The remaining notes are on the crystal's structure and ground state.", "The crystal lies 112 meV per atom above another structure of this formula, a measured one (COD 4322569) in space group P2_1/c."]}, "run_times": {"this_property": ["HSE06 single point with band energies, 2 runs (8 atoms): 7 s (25 k-points, bands at 1 k-point) and 34 s (100 k-points, bands at 3 k-points) on 16 vCPUs (AMD EPYC).", "HSE06+SOC single point with band energies (8 atoms, 25 k-points, bands at 1 k-point): 54 s on 16 vCPUs (AMD EPYC).", "Together these used 25 vCPU-minutes."]}}